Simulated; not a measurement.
{"formula": "Na3TlF7", "space_group": "Cm", "property": "relaxed structure and formation energy", "method": {"name": "r²SCAN", "program": "our DFT code", "known_error": "On oxides and halides in our tests, it missed measured formation enthalpies by 0.07 eV per atom and volumes by 1% on average. Its competing phases and elements may have used any of our builds. Put on one zero, their energies agreed within 0.13 meV per atom in nine of ten, but about one magnetic run in fifty ended in another state."}, "notes": ["A learned potential took the relaxation's first steps, and DFT finished it. No distortion of lower symmetry was looked for, except any that an order of spins or orbitals brings, so the crystal may be unstable against one.", "The values with spin–orbit coupling rest on a further run, with no atom moved and the spins started along c. All the others leave it out. In our tests on six compounds, our DFT code and VASP differed by 0.01 eV per atom on average in the coupling's effect on the formation energy.", "The hull is built from a list of measured and predicted phases of these elements, in the same method. Most of those were relaxed by a learned potential and then loosely by DFT, which in a few left the potential's cell as it was.", "Without spin–orbit coupling, which lowers free atoms of Tl, Pb, Bi and Po, the cohesive energy is too high.", "A label such as Na1 counts that element's sites, in the structure's order.", "The formation energy is relative to bcc Na, hcp Tl and F₂ molecules.", "Our list of phases has no other structure of this formula, so none was compared.", "Without a U, r²SCAN can turn an insulating oxide or halide with moments into a metal.", "r²SCAN can give a metal moments that are too large, or that the real one lacks, and can choose the wrong order."], "caution": "Some of these results are doubtful; see the notes after them.", "values": {"formation_energy_eV_per_atom": -2.336, "energy_above_hull_meV_per_atom": 47, "cohesive_energy_eV_per_atom": 3.38, "band_gap_eV": 0.0, "states_at_fermi_level_per_eV_per_atom": 0.07, "unenhanced_sommerfeld_coefficient_mJ_per_K2_per_mol_of_atoms": 0.16, "density_g_per_cm3": 4.53, "volume_Å3_per_atom": 13.55, "magnetic_order": "ferromagnetic", "kind_of_order_is_decided_in_this_method": false, "net_moment_μB_per_formula_unit": 1.0, "formation_energy_with_spin_orbit_eV_per_atom": -2.324, "band_gap_with_spin_orbit_eV": 0.0, "states_at_fermi_level_with_spin_orbit_per_eV_per_atom": 0.07, "dimensions_of_bonding": 3, "is_polar": true, "nearest_neighbours_Å": {"Tl–F": 2.14, "Na–F": 2.24}, "neighbours": {"Na1 and Na2": "7 F at 2.24 to 2.49 Å", "Tl": "7 F at 2.14 to 2.28 Å", "F1, F2, F3, F4 and F5": "1 Tl at 2.14 to 2.28 Å and 3 Na at 2.24 to 2.49 Å"}, "shortest_distances_of_other_pairs_Å": {"Na–Na": 3.44, "Na–Tl": 3.48}, "lowest_mixture_of_other_formulas": [{"formula": "Na2TlF5", "space_group": "Pnma", "share_of_atoms": 0.727, "formation_energy_eV_per_atom": -2.532, "structure_is_by_analogy": true}, {"formula": "NaF", "space_group": "Fm-3m", "share_of_atoms": 0.182, "formation_energy_eV_per_atom": -2.951, "structure_is_from": "the Materials Project"}, {"formula": "F2", "space_group": "C2/c", "share_of_atoms": 0.091, "formation_energy_eV_per_atom": -0.048, "structure_is_from": "the Materials Project"}], "energy_above_that_mixture_meV_per_atom": 47}, "structure": {"cell": {"a": 8.091, "b": 7.837, "c": 6.139, "beta": 130.03}, "sites": [["Na", "2a", 0, 0, 0], ["Na", "4b", 0.0016, 0.2756, 0.5658], ["Tl", "2a", 0.5658, 0, 0.1289], ["F", "2a", 0.3651, 0, 0.2427], ["F", "2a", 0.6785, 0, 0.8936], ["F", "2a", 0.8995, 0, 0.5309], ["F", "4b", 0.1205, 0.2303, 0.3047], ["F", "4b", 0.3625, 0.2076, 0.8075]], "relaxed_in": "r²SCAN", "before_relaxation": {"source": "a calculated one from the Alexandria database", "space_group": "Cm", "cell": {"a": 8.242, "b": 8.015, "c": 6.249, "beta": 129.91}, "sites": [["Na", "2a", 0, 0, 0], ["Na", "4b", 0.001, 0.2746, 0.5617], ["Tl", "2a", 0.5644, 0, 0.1248], ["F", "2a", 0.3667, 0, 0.2412], ["F", "2a", 0.6772, 0, 0.891], ["F", "2a", 0.8964, 0, 0.5246], ["F", "4b", 0.1199, 0.2309, 0.2996], ["F", "4b", 0.362, 0.2072, 0.8056]]}}, "notes_on_the_results": {"notes": ["The states at the Fermi level are averaged over about 0.1 eV. Its bands overlap so little that this average may be what gives it most of them, so they and the Sommerfeld coefficient are only rough.", "Through its 7 F, Na1 shares edges with 6 Na and 2 Tl, and corners with 2 Na and 3 Tl. Through its 7 F, Na2 shares edges with 6 Na and 3 Tl, and corners with 2 Na and 1 Tl. Through its 7 F, Tl shares edges with 8 Na, and corners with 5 Na.", "The relaxed crystal is itself among the listed phases, one from Alexandria.", "The magnetic order is undecided, since the lowest states are too close to rank with confidence.", "Any gap is under 0.05 eV, as the valence and conduction bands touch or nearly do.", "With spin–orbit coupling it has no gap, as the valence and conduction bands, of both spins together, touch. Without it there is none, as they touch."]}, "run_times": {"relaxation_and_ground_state": ["The learned potential PET-MAD, first guess at the structure, which DFT may not use (11 atoms): 11 s on 4 vCPUs (AMD EPYC).", "Our DFT code, r²SCAN single point, 15 runs: from 12 s (11 atoms, 75 k-points, light settings) to 39 s (22 atoms, 36 k-points, spin-polarised, light settings) on 4 vCPUs (Intel Xeon), summing to 6.4 min.", "Our DFT code, r²SCAN single point, 11 runs (spin-polarised): from 5 s (22 atoms, 50 k-points, light settings) to 25 s (22 atoms, 128 k-points) on 16 vCPUs, summing to 2.1 min.", "Our DFT code, r²SCAN relaxation, 3 runs (spin-polarised): from 21 s (11 atoms, 245 k-points, 5 steps) to 39 s (11 atoms, 256 k-points, 4 steps) on 16 vCPUs (Intel Xeon), summing to 91 s.", "Our DFT code, r²SCAN single point with band energies, 4 runs (11 atoms, 256 k-points, spin-polarised): from 8 s (bands at 15 k-points) to 34 s (bands at 26 k-points) on 16 vCPUs, summing to 71 s.", "Our DFT code, r²SCAN single point with density of states (11 atoms, 5×5×5 k-mesh, 10×10×10 k-mesh for the density of states, spin-polarised): 48 s on 16 vCPUs (Intel Xeon).", "Our DFT code, r²SCAN+SOC single point with density of states (11 atoms, 5×5×5 k-mesh, 10×10×10 k-mesh for the density of states): 6.2 min on 16 vCPUs (Intel Xeon).", "Our DFT code, r²SCAN+SOC single point with band energies (11 atoms, 5×5×5 k-mesh, bands at 18 k-points): 36 s on 16 vCPUs (Intel Xeon).", "Together these used 3.8 vCPU-hours."]}}